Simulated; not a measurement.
{"formula": "K2Hg(CN)4", "space_group": "Fd-3m", "property": "the elastic constants, and the bulk, shear and Young's moduli", "method": {"name": "small strains, starting from the crystal as relaxed in SCAN", "program": "VASP 6.6.1", "run_in": "SCAN", "as_run": ["VASP strained the relaxed crystal, in SCAN."], "in_general": "The cell is strained slightly along each independent direction, its atoms are relaxed, and the elastic constants are read from the stresses, in the ground state's own method and magnetic order. The moduli are Hill's means for a dense polycrystal at 0 K. They say how a perfect crystal gives at first, and nothing of when it yields or breaks. Our DFT code, VASP or ABINIT gives the forces and stresses, and our own scripts fit the constants to them. Outside our DFT code they also relax the atoms, and they correct VASP's stress for its cutoff."}, "notes": ["VASP strained the relaxed crystal, in SCAN."], "structure": {"origin_choice": 2, "cell": {"a": 12.739}, "sites": [["K", "16c", 0, 0, 0], ["Hg", "8b", 0.375, 0.375, 0.375], ["C", "32e", 0.2768, 0.2768, 0.2768], ["N", "32e", 0.2242, 0.2242, 0.2242]], "relaxed_in": "SCAN", "starting_structure": "a calculated one from the Materials Project"}, "values": {"bulk_modulus_in_GPa": 18, "shear_modulus_in_GPa": 3, "Young's_modulus_in_GPa": 8}, "notes_on_the_results": {"notes": ["Elastic constants in GPa (atoms relaxed under strains of about 1%): C₁₁ = 22.7, C₁₂ = 15.7, C₄₄ = 2.5.", "A polycrystal, by Hill's mean: bulk modulus 18.0 GPa, shear modulus 2.9 GPa, Young's modulus 8.1 GPa, Poisson's ratio 0.42."]}, "run_times": {"this_calculation": ["The learned potential PET-OMat, finite-difference Hessian to precondition DFT's relaxation, 3 runs (22 atoms): 8 to 12 s each on 4 vCPUs (AMD EPYC), summing to 31 s.", "VASP, SCAN relaxation in a fixed cell for the elastic constants, 3 runs (22 atoms, 4×4×4 k-mesh): from 13 min (2 steps) to 82 min (10 steps) on 16 vCPUs (AMD EPYC), summing to 2.5 h.", "Together these used 40 vCPU-hours."]}}